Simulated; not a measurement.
{"formula": "RbLiAl2Cl8", "space_group": "R-3", "property": "relaxed structure and formation energy", "method": {"name": "r²SCAN+rVV10", "program": "dft"}, "notes": ["The hull is built from a list of measured and predicted phases of these elements, in the same method. Most of those were relaxed by a learned potential and then loosely by DFT, which in a few left the potential's cell as it was.", "A label such as Cl1 counts that element's sites, in the structure's order.", "The formation energy is relative to bcc Rb, bcc Li, fcc Al and Cl₂ molecules.", "Our list of phases has no other structure of this formula, so none was compared.", "The gap of a halide in r²SCAN+rVV10 is typically 25 to 35% too narrow, by our tests."], "structure": {"cell": {"a": 6.226, "c": 26.7}, "sites": [["Rb", "3a", 0, 0, 0], ["Li", "3b", 0, 0, 0.5], ["Al", "6c", 0, 0, 0.2474], ["Cl", "6c", 0, 0, 0.3278], ["Cl", "18f", -0.0023, 0.3282, 0.2235]], "relaxed_in": "r²SCAN+rVV10", "before_relaxation": {"source": "a calculated one from the Alexandria database", "space_group": "R-3", "cell": {"a": 6.42, "c": 28.57}, "sites": [["Rb", "3a", 0, 0, 0], ["Li", "3b", 0, 0, 0.5], ["Al", "6c", 0, 0, 0.2445], ["Cl", "6c", 0, 0, 0.3203], ["Cl", "18f", 0.0067, 0.3248, 0.2221]]}}, "values": {"formation_energy_eV_per_atom": -2.034, "energy_above_hull_meV_per_atom": 0, "cohesive_energy_eV_per_atom": 3.74, "band_gap_eV": 6.29, "gap_is_direct": false, "least_direct_gap_eV": 6.34, "density_g_per_cm3": 2.39, "volume_Å3_per_atom": 24.89, "magnetic_order": "none", "dimensions_of_bonding": 3, "is_polar": false, "nearest_neighbours_Å": {"Al–Cl": 2.14, "Li–Cl": 2.59, "Rb–Cl": 3.59}, "neighbours": {"Rb": "12 Cl (6 at 3.59 and 6 at 3.60 Å) [RbCl₁₂ cuboctahedron]", "Li": "6 Cl at 2.59 Å [LiCl₆ octahedron]", "Al": "4 Cl (1 at 2.14 and 3 at 2.15 Å) [AlCl₄ tetrahedron]", "Cl1": "1 Al at 2.14 Å and 3 Rb at 3.60 Å", "Cl2": "1 Al at 2.15 Å, 1 Li at 2.59 Å and 1 Rb at 3.59 Å"}, "lowest_mixture_of_other_formulas": [{"formula": "LiAlCl4", "space_group": "P2_1/c", "share_of_atoms": 0.5, "formation_energy_eV_per_atom": -1.956, "structure_is_from": "the Materials Project"}, {"formula": "RbAlCl4", "space_group": "Pnma", "share_of_atoms": 0.5, "formation_energy_eV_per_atom": -2.105, "structure_is_from": "the Materials Project"}], "energy_above_that_mixture_meV_per_atom": -4}, "notes_on_the_results": {"notes": ["DFT reaches this structure both by itself and after a learned potential has taken the relaxation's first steps. No distortion of lower symmetry was looked for, except any that an order of spins or orbitals brings, so the crystal may be unstable against one.", "Through its 6 Cl, Li shares corners with 6 Al. Through its 4 Cl, Al shares corners with 3 Li. That count leaves out Rb.", "No moments survive from a start with parallel spins.", "The band gap is indirect, from a point near k = (0.55, −0.36, 0.96) to Γ. The least direct gap lies at Γ. Here k is in the reciprocal axes of the conventional cell."], "on_the_method": {"known_error": "On compounds with a large volume per atom in our tests, it missed measured formation enthalpies by 0.06 eV per atom and volumes by 1.7% on average. Its competing phases and elements may have used any of our builds. Put on one zero, their energies agreed within 0.13 meV per atom in nine of ten, but about one magnetic run in fifty ended in another state."}}, "run_times": {"relaxation_and_ground_state": ["The learned potential PET-MAD, first guess at the structure, which DFT may not use (12 atoms): 14 s on 4 vCPUs (Intel Xeon).", "r²SCAN+rVV10 single point, 2 runs (12 atoms, 32 k-points, spin-polarised): 13 to 14 s each on 4 vCPUs (Intel Xeon).", "r²SCAN+rVV10 single point (12 atoms, 196 k-points): 7 s on 16 vCPUs (Intel Xeon).", "r²SCAN+rVV10 relaxation (12 atoms, 32 k-points, 6 steps): 6 s on 16 vCPUs (AMD EPYC).", "r²SCAN+rVV10 relaxation, 2 runs (12 atoms, 25 k-points): 9 s (2 steps) and 13 s (5 steps) on 4 vCPUs (Intel Xeon).", "r²SCAN+rVV10 single point with band energies, 2 runs (12 atoms, 32 k-points): 9 s (bands at 51 k-points) and 13 s (bands at 41 k-points) on 16 vCPUs (Intel Xeon).", "Together these used 14 vCPU-minutes."]}}